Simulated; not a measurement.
{"formula": "CaAuGa2", "space_group": "Cmcm", "property": "optical response and colour of a metal", "method": {"name": "r²SCAN", "program": "dft", "known_error": "In our tests on 21 metals, its reflectance near 633 nm missed the measured one by 4 percentage points in the median, but by 19 to 28 in copper, TiN and AuAl₂, and in an earlier test by 38 in VN."}, "notes": ["The spectrum is that of independent particles, without local fields or spin–orbit coupling. The free electrons' damping isn't calculated, but taken as 0.1 eV. The transitions between bands are smeared by 0.1 eV, and their lifetimes, which would smooth peaks and dips, are left out.", "A reflectance is a flat surface's at normal incidence, and the colour is that of its mirror reflection in daylight. They and ε are means over polarisations. The film is free-standing and has that mean ε, and the sunlight is AM1.5G. The sphere is far smaller than the wavelength, and a value for a range is a mean over photon energy. The dip is the lowest clear local minimum from 390 to 750 nm, and its place is only rough.", "r²SCAN puts the filled d bands of Au too high, so any transitions from them begin too low, in a true metal by some tenths of an eV.", "The lowest plasmon is taken as the first energy at which ε₁ rises through zero with an ε₂ under 2, or under 5 if that zero is sharp. The strongest peak of energy loss can lie far higher. Over 8 eV ε₁ often grazes zero, so the plasmon can be many eV wide, and another zero could have counted. Its energy hasn't been tested against measurement."], "values": {"unscreened_plasma_energy_of_free_electrons_eV": 5.0, "least_unscreened_plasma_energy_over_polarisations_eV": 4.64, "polarisation_of_plasmon_and_onset": "along a", "lowest_plasmon_eV": 13.18, "interband_onset_eV": null, "reflectance_percent": {"450 nm": 58, "550 nm": 55, "633 nm": 55, "650 nm": 55}, "permittivity_at_633_nm": {"ε1": -2.9, "ε2": 20}, "dip_in_reflectance": {"wavelength_nm": 690, "reflectance_percent": 54}, "interband_ε2": {"0.5 eV": 20, "0.75 eV": 36, "1 eV": 32, "1.25 eV": 30, "1.5 eV": 24, "2 eV": 19, "3 eV": 15, "5 eV": 5.8}, "plasmonic_quality_−ε1/ε2_at_633_nm": 0.14, "colour_CIELAB": {"L*": 79, "a*": 0, "b*": -2, "C*": 2}, "sunlight_absorbed_by_an_opaque_piece_percent": 40, "daylight_through_a_10_nm_film_percent": 24, "width_of_hyperbolic_range_eV": 0.0, "absorption_of_a_small_sphere_in_water_um2_per_um3": {"400 to 700 nm": 14, "700 to 1350 nm": 6.0}, "mean_interband_ε2_from_800_to_2500_nm": 30}, "structure": {"cell": {"a": 4.493, "b": 10.309, "c": 6.745}, "sites": [["Ca", "4c", 0, 0.0888, 0.25], ["Au", "4c", 0, 0.7969, 0.25], ["Ga", "8f", 0, 0.375, 0.0559]], "relaxed_in": "r²SCAN", "starting_structure": "a calculated one from the Alexandria database"}, "ground_state": {"method": "r²SCAN", "program": "dft", "energy_above_hull_meV_per_atom": 8, "magnetic_order": "none"}, "notes_on_the_results": {"notes": ["The free electrons' plasma energy is 5.00 eV (5.3 along a, 4.6 along b and 5.0 along c). The plasmon is given for light polarised along a, where the crystal conducts best. That polarisation's ε₁ first rises through zero at 1.59 eV, but with an ε₂ of 11 that is too damped to count as a plasmon. The lowest zero that is sharp, or has little loss, is the plasmon at 13.18 eV.", "Up to 8 eV, the mean ε₂ of the transitions between bands has a local peak of 35 at 0.8 eV. For light polarised along a, the ε₂ of the transitions between bands is already over 1 at 0.3 eV, the lowest energy that is looked at, so no onset is given. A clear window, in which it stays under 1 just above the plasmon, is looked for only where the plasmon lies under 5 eV.", "At 633 nm, by axis, ε is 7.2 + 11i along a, −9.8 + 25i along b and −6.2 + 24i along c. Depending on the polarisation, it reflects 39% along a, 65% along b and 62% along c, a contrast of 27 points by the unrounded values.", "The absorption of a small sphere of it in water has no strong, clear peak between 0.5 and 5 eV, but rises to 94 μm² per μm³ by 5 eV. The sphere's plasmon needs ε₁ near −3.5 and a small ε₂.", "From 1.59 eV to 2.95 eV, ε₁ is negative for one polarisation and positive for another, and that is the widest of several such stretches. But to count as hyperbolic it has to be larger in size than ε₂ in both, and no such range is 0.05 eV wide. Within that stretch it comes nearest at 2.47 eV, where ε is 8.7 + 19i along a, −8.4 + 18i along b and −7.5 + 17i along c."]}, "run_times": {"this_property": ["r²SCAN single point with independent-particle optics (8 atoms, 480 k-points, 56 empty bands, k·p interpolation between the k-points): 32 min on 4 vCPUs (AMD EPYC)."]}}